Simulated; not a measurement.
{"formula": "SrAuIn4", "space_group": "Cmcm", "property": "Bader charges", "method": {"name": "r²SCAN, with Bader's analysis of the density", "program": "our DFT code", "known_error": "In our tests on over 100 crystals, our DFT code's and VASP's mean charges of an element differed by 0.01 e in the median, and by about 0.3 e at most, in perchlorates, where our DFT code's match a calculation with all the electrons."}, "notes": ["Sites are numbered by element in the order of the structure's list, and are given only where an element's atoms differ by 0.05 e or more.", "A Bader charge is not an oxidation state: in a salt it's usually smaller, and in an alloy it also counts how the atoms share the space.", "Our own script averages the atoms' charges, and gives any maximum of the density on a bond between two like atoms of a non-metal or metalloid to those atoms.", "Electrons between the atoms, as in an electride, count as an atom's unless the density has a maximum there.", "The values leave out spin–orbit coupling."], "values": {"mean_charges_e": {"Sr": 1.36, "Au": -1.23, "In": -0.03}, "charges_of_unlike_sites_e": {"In1": -0.3, "In2": -0.09, "In3": 0.13}, "mean_basin_volumes_Å3": {"Sr": 20.2, "Au": 27.1, "In": 26.6}}, "structure": {"cell": {"a": 4.64, "b": 17.241, "c": 7.688}, "sites": [["Sr", "4c", 0, 0.3746, 0.25], ["Au", "4c", 0, 0.7261, 0.25], ["In", "4a", 0, 0, 0], ["In", "4c", 0, 0.5643, 0.25], ["In", "8f", 0, 0.18, 0.0512]], "relaxed_in": "r²SCAN", "starting_structure": "a calculated one from the Alexandria database"}, "ground_state": {"method": "r²SCAN", "program": "our DFT code", "energy_above_hull_meV_per_atom": 12, "magnetic_order": "none"}, "run_times": {"this_property": ["Our DFT code, r²SCAN single point with Bader charges (12 atoms, 360 k-points): 15 s on 16 vCPUs (AMD EPYC)."]}}